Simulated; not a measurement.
{"material": "amorphous Nb₅₈Zr₃₀Ti₇Hf₅ oxide", "family": "optical oxide films and glasses", "design": {"base": "Nb", "second": "Zr", "second_percent": 30, "third": "Ti", "third_percent": 7, "fourth": "Hf", "fourth_percent": 5}, "nominal_atomic_percent": {"Hf": 1.52, "Nb": 17.63, "O": 69.6, "Ti": 2.13, "Zr": 9.12}, "method": "One cell of this glass, which learned potentials quenched from the melt and DFT then relaxed. One cell's values scatter about the glass's. Springs kept the hot anions from pairing. So fast a quench leaves more disorder than a real glass has, and the composition may really crystallise or unmix. VASP then calculated the cells in r²SCAN+rVV10 at one k-point, without spin. A cell counts as relaxed if no force is over 0.15 eV/Å. A learned potential proposes how the ions follow a strain or a field, and directions in which it slides are pinned. That can leave one cell's modulus a fifth too high. The moduli are Voigt's averages, an upper bound. Neighbours are counted within 1.32 times the cation's usual distance to its three nearest anions, and their means are over the cations. The mean bond length averages each kind of bond's median. The formation energy is from the elements' crystals and molecules, whose runs had their own cutoff and k-meshes, with no correction. The electrons' responses are plain r²SCAN's. The spectrum is of independent electrons on a finer mesh, with the empty bands raised by HSE06's shift. Tauc's line is fitted where α is 30,000 to 200,000 per cm, and no gap is given where it ends well below the cells' lowest transitions. The index is at 633 nm, from ε∞ in a finite field, with that spectrum's dispersion.", "check_against_measurements": {"summary": "Against measurements on dense films and bulk glasses of oxides and oxynitrides, this method's mean error, and its root-mean-square error in a change, were: density 1% low and 5% (45 cases); Young's modulus 18% low and 21% (29 cases); index 1% high and 3% (34 cases); dielectric constant κ 3% low and 37% (76 cases); Tauc gap 13% low and 23% (31 cases, and 1 with no value). Over amorphous materials of all sorts, they were 1% high and 2% for 50 bond lengths, and 1% high and 13% for 53 coordination numbers. No formation energy or thermal conductivity was compared.", "properties": {"density": {"bar": "met", "least_change_taken_as_resolved": "12%"}, "Young's modulus": {"bar": "missed, with an error in a change of 21% (23% among films), against a bar of 11% and 64% for predicting no change", "least_change_taken_as_resolved": "26%"}, "refractive index": {"bar": "missed, with an error in a change of 4.1% among films, against a bar of 3.5% and 19% for predicting no change", "least_change_taken_as_resolved": "7%"}, "dielectric constant κ": {"bar": "missed, with an error in a change of 37% (45% among films), against a bar of 15% and 90% for predicting no change", "least_change_taken_as_resolved": "57%"}, "Tauc gap": {"bar": "missed, with an error in a change of 23%, against a bar of 9% and 39% for predicting no change", "least_change_taken_as_resolved": "26%"}, "mean bond length": {"bar": "missed, with an error in a change of 2.7% among films, against a bar of 2% and 22% for predicting no change", "least_change_taken_as_resolved": "4%"}, "mean coordination number": {"bar": "missed, with an error in a change of 13% (15% among films), against a bar of 10% and 69% for predicting no change", "least_change_taken_as_resolved": "17%"}}}, "known_limit": "In the comparison with measurements, five of nine films with much La or Zr had a calculated κ of 1.6 to 1.8 times the measured one, though two of LaLuO₃ had a third too little. So a rise in κ that comes from adding either may not be real.", "atoms_in_the_cell": {"Hf": 1, "Nb": 18, "O": 71, "Ti": 3, "Zr": 9}, "density_g_per_cm3": 4.49, "youngs_modulus_gpa": 74.114, "mean_coordination": 5.839, "mean_bond_length_angstrom": 2.013, "formation_energy_ev_per_atom": -3.113, "bulk_modulus_gpa": 53.613, "shear_modulus_gpa": 29.188, "failures": [], "structure_from_the_learned_potential": {"cubic_cell_side_angstrom": 11.445, "positions_angstrom": {"Hf": [[9.485, 0.883, 3.047]], "Nb": [[4.628, 11.065, 10.388], [6.153, 8.722, 3.414], [0.766, 4.23, 8.177], [1.664, 1.764, 3.984], [7.133, 8.861, 0.189], [2.721, 8.606, 5.913], [10.359, 3.448, 4.994], [9.201, 5.099, 0.842], [3.428, 10.322, 2.599], [6.218, 6.358, 9.828], [0.387, 9.569, 3.186], [10.897, 1.335, 8.039], [8.354, 9.341, 8.834], [2.122, 5.118, 5.424], [2.542, 2.455, 10.135], [10.54, 2.165, 11.036], [6.705, 2.896, 11.079], [5.791, 5.382, 4.549]], "O": [[11.128, 1.799, 3.982], [3.781, 2.651, 0.07], [6.441, 7.051, 0.181], [1.446, 8.314, 7.264], [10.404, 5.242, 4.62], [7.584, 6.11, 8.558], [8.012, 11.035, 9.375], [9.866, 8.348, 5.661], [8.793, 3.247, 5.854], [10.851, 3.163, 9.182], [2.675, 4.137, 7.047], [4.762, 6.925, 8.961], [11.286, 2.928, 6.646], [5.768, 5.117, 6.608], [10.625, 3.986, 0.579], [5.306, 7.118, 4.008], [0.089, 5.722, 9.199], [2.307, 6.947, 4.917], [7.058, 0.282, 6.359], [9.215, 11.073, 4.575], [9.066, 3.033, 3.306], [8.374, 2.617, 10.385], [9.102, 1.447, 7.721], [7.671, 5.652, 5.101], [6.277, 2.949, 4.625], [10.669, 10.742, 2.434], [0.761, 5.495, 6.675], [4.31, 7.903, 6.535], [5.959, 1.427, 10.209], [9.319, 10.195, 7.347], [1.756, 0.084, 3.175], [2.133, 1.315, 5.658], [6.207, 4.708, 2.916], [2.956, 2.522, 2.78], [5.391, 11.092, 8.563], [5.963, 2.331, 1.468], [2.098, 4.186, 9.594], [6.171, 10.445, 0.008], [3.483, 9.611, 4.331], [10.631, 0.695, 9.822], [10.905, 7.997, 3.191], [6.641, 3.013, 7.744], [5.995, 4.482, 10.332], [4.092, 9.405, 9.962], [6.652, 8.491, 9.596], [1.453, 1.982, 8.351], [3.393, 10.201, 7.128], [8.768, 8.986, 10.829], [4.832, 9.173, 2.046], [4.537, 0.497, 3.253], [3.945, 2.423, 8.512], [0.326, 11.226, 7.34], [7.776, 3.908, 1.124], [1.91, 9.267, 2.056], [4.567, 1.501, 6.203], [7.465, 8.943, 2.049], [2.995, 0.479, 9.714], [1.222, 3.834, 4.396], [3.774, 0.08, 0.869], [9.76, 1.36, 1.043], [7.412, 1.125, 3.209], [0.845, 9.579, 5.07], [9.632, 5.236, 7.487], [9.13, 6.247, 2.271], [1.0, 2.096, 11.233], [9.071, 5.992, 10.677], [7.754, 8.168, 4.392], [4.005, 4.568, 4.954], [7.008, 9.093, 7.322], [6.246, 10.187, 4.531], [9.983, 8.096, 8.523]], "Ti": [[4.187, 1.739, 1.685], [7.225, 3.037, 2.948], [9.843, 6.272, 8.93]], "Zr": [[7.138, 1.06, 8.225], [5.957, 0.905, 4.765], [3.023, 0.734, 7.506], [5.027, 8.972, 8.106], [7.764, 4.633, 6.97], [11.173, 9.284, 6.887], [4.649, 3.423, 6.91], [8.17, 9.842, 5.652], [9.426, 6.945, 4.199]]}}, "structure_relaxed_by_dft": {"cubic_cell_side_angstrom": 11.348, "positions_angstrom": {"Hf": [[9.412, 0.844, 2.979]], "Nb": [[4.598, 10.986, 10.27], [5.914, 8.689, 3.528], [0.708, 4.196, 8.082], [1.642, 1.746, 3.915], [7.039, 8.83, 0.345], [2.769, 8.524, 5.829], [10.255, 3.438, 4.909], [9.107, 5.067, 0.831], [3.407, 10.182, 2.46], [6.234, 6.338, 9.792], [0.362, 9.492, 3.127], [10.824, 1.278, 7.952], [8.355, 9.292, 8.867], [2.05, 5.075, 5.342], [2.542, 2.464, 10.057], [10.478, 2.133, 10.923], [6.617, 2.864, 10.975], [5.695, 5.257, 4.46]], "O": [[11.028, 1.741, 3.925], [3.808, 2.642, 0.074], [6.405, 7.01, 0.266], [1.507, 8.188, 7.18], [10.279, 5.24, 4.573], [7.535, 6.119, 8.427], [7.983, 10.985, 9.363], [9.769, 8.268, 5.647], [8.685, 3.218, 5.77], [10.701, 3.111, 9.12], [2.594, 4.138, 6.997], [4.768, 6.853, 8.917], [11.177, 2.892, 6.576], [5.684, 5.092, 6.523], [10.533, 3.959, 0.554], [5.191, 6.981, 3.925], [0.075, 5.664, 9.178], [2.299, 6.867, 4.827], [7.089, 0.355, 6.32], [9.263, 10.903, 4.502], [9.02, 3.029, 3.232], [8.237, 2.552, 10.197], [9.038, 1.487, 7.648], [7.572, 5.587, 5.005], [6.209, 2.974, 4.592], [10.631, 10.686, 2.282], [0.693, 5.481, 6.598], [4.351, 7.806, 6.457], [5.846, 1.41, 10.094], [9.357, 10.18, 7.347], [1.797, 0.018, 3.168], [2.093, 1.381, 5.604], [6.115, 4.629, 2.794], [2.929, 2.533, 2.731], [5.373, 10.99, 8.454], [5.945, 2.245, 1.467], [2.051, 4.167, 9.544], [6.121, 10.432, 0.019], [3.747, 9.362, 4.172], [10.581, 0.63, 9.724], [10.71, 7.983, 3.152], [6.552, 3.029, 7.698], [5.955, 4.472, 10.246], [4.074, 9.309, 9.847], [6.632, 8.452, 9.578], [1.396, 2.023, 8.295], [3.385, 10.104, 6.981], [8.686, 8.921, 10.861], [4.837, 9.068, 1.894], [4.51, 0.465, 3.204], [3.868, 2.41, 8.469], [0.537, 11.13, 7.282], [7.73, 3.823, 1.083], [1.894, 9.097, 2.038], [4.504, 1.481, 6.177], [7.329, 8.982, 2.191], [2.923, 0.454, 9.621], [1.138, 3.789, 4.304], [3.7, 0.056, 0.846], [9.574, 1.357, 0.985], [7.368, 1.109, 3.237], [0.914, 9.48, 5.006], [9.59, 5.118, 7.448], [8.98, 6.212, 2.25], [1.003, 2.03, 11.188], [8.888, 5.942, 10.565], [7.54, 8.113, 4.465], [3.91, 4.462, 4.895], [7.049, 9.019, 7.327], [6.185, 10.16, 4.645], [9.945, 8.038, 8.487]], "Ti": [[4.166, 1.708, 1.689], [7.17, 3.006, 2.909], [9.749, 6.212, 8.857]], "Zr": [[7.111, 1.105, 8.211], [5.895, 0.903, 4.769], [2.908, 0.694, 7.437], [5.063, 8.878, 8.044], [7.677, 4.603, 6.901], [11.14, 9.191, 6.83], [4.561, 3.414, 6.863], [8.123, 9.806, 5.655], [9.227, 6.916, 4.177]]}}, "run_times": ["melt and quench on the learned potential PET-MAD-S 1.6 (with VASP's single points, to correct its pressure), 6 runs (99 to 102 atoms): 10,118 to 17,154 s each on 4 vCPUs (AMD EPYC).", "r²SCAN+rVV10 relaxation in VASP, 6 runs (99 to 102 atoms): 686 to 1,442 s each on 16 vCPUs (AMD EPYC, Intel Xeon).", "r²SCAN response to a field in VASP, 4 runs (99 to 102 atoms): 1,834 to 3,374 s each on 16 vCPUs (AMD EPYC, Intel Xeon).", "r²SCAN+rVV10 force constants in VASP, 4 runs (99 to 102 atoms): 685 to 3,382 s each on 16 vCPUs (AMD EPYC, Intel Xeon).", "r²SCAN+rVV10 elastic constants in VASP, 6 runs (99 to 102 atoms): 994 to 2,285 s each on 16 vCPUs (AMD EPYC, Intel Xeon).", "HSE06 levels in VASP, 4 runs (99 to 102 atoms): 248 to 470 s each on 16 vCPUs (AMD EPYC, Intel Xeon).", "r²SCAN optical spectrum in VASP, 4 runs (99 to 102 atoms): 975 to 1,398 s each on 16 vCPUs (AMD EPYC)."]}